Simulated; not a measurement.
{"step": "AlHBr* → AlH* + Br*", "face": "Mo(110)", "about": "Part of a network of reactions for the thermal atomic layer deposition of Mo on itself. The slab was cut from the crystal at rev-vdW-DF2's lattice (a = 3.149 Å), and is 6.7 Å thick, with its lowest 50% of atoms held. In rev-vdW-DF2's tests of this slab with Cl, CO and an adatom, a finer k-mesh than the energies' moved an energy of adsorption by up to 0.03 eV (1.5%), a wider cell (where the site was the same) by 0.02 eV (0.8%), and more held layers by 0.02 eV (0.9%), where the percentages are of those energies' mean size. ", "method": "Plane-wave PAW DFT in our DFT code. rev-vdW-DF2 made the structures and vibrations, from starts that learned potentials proposed, and r²SCAN+rVV10, optB88-vdW and RPBE are single points on those structures. optB88-vdW is close kin to rev-vdW-DF2, so their agreement shows little, and RPBE has no dispersion, so it binds large fragments too weakly. A star marks what is adsorbed. Each fragment is alone in its cell on a clean face, where a film that grows is crowded and rough. Energies are electronic, with no zero-point energy unless they say so. The slab is Mo64, with its lowest 32 atoms held, in a cell of 1.12 nm² by 22.5 Å, with a dipole correction. Its k-mesh is 2×2 shifted for structures and 3×3 for energies, which are extrapolated from a Gaussian smearing of 0.2 eV. Each energy had a search for lower electronic states. rev-vdW-DF2's also tested for a magnet, and the other methods have spin only where it found one. Wavenumbers are with the slab held still, so by the reduced mass the stretch of a bond to one of its atoms is too low, by up to about half where that atom is much the lighter. Reactants and products are each at their lowest found, and apart, from runs that aren't among those timed here. Atoms count as bonded within 1.22 times the sum of their covalent radii plus 0.1 Å, and hollows of different stacking aren't told apart.", "search": "The learned potential PET-MAD began 18 scans and 40 guesses with the bonds half made, and refined the lowest, which it also tried at 24 other places. Another learned potential climbed from 32 copies of the lowest tops. DFT tried 2 of the lowest paths, and a lower one may exist. Moves between sites and conformers are taken to be faster than the step. One calculator jumped between all these structures, which is the likely cause of any warning on its trajectory's energy.", "known_errors": ["Against 15 barriers of small molecules on Ru, Rh, Ir and NiAl, derived from measurements (three are those of functionals that match molecular beams, one of them RPBE), the mean absolute error was 0.41 eV (46% of the mean size) in rev-vdW-DF2, 0.50 (55%) in r²SCAN+rVV10, 0.35 (39%) in optB88-vdW and 0.16 (18%) in RPBE. On average rev-vdW-DF2 put the 7 from the gas 0.56 eV (77%) too low, the 5 splittings on the surface 0.29 eV (31%) too low and the 3 recombinations 0.28 eV (22%) too high. In rev-vdW-DF2, 29 differences between them of over 0.2 eV (0.87 on average) were 58% off, and 86% had the right sign. So rev-vdW-DF2 missed our pass mark (0.2 eV and 25%, with differences under 50% off and 85% right in sign). RPBE met it. Trends between faces are barely tested. No measured case had a halogen, a precursor or a large ligand, or was on Mo or a silicide.", "In all 26 whole reactions that were checked against tabulated enthalpies (of metal halides, carbonyls and RuO₄), all four methods put the way from the gaseous precursor to the film too far uphill, by a mean 1.6 to 1.9 eV a molecule (47% to 57% of the mean size). Their spread doesn't show this error, and how it's shared among the steps is unknown.", "A random 162 steps were searched again on PET-MAD alone, about three times as hard and from another seed. In rev-vdW-DF2 its top was over 0.1 eV lower (about 14% of a typical barrier) in 24, and that much higher in 11. Only 10 of the lower ones were converged saddles that lead to the products, and those were at most 0.5 eV lower.", "As a test of the program alone, VASP made r²SCAN+rVV10 single points on the same structures for 1099 steps of smaller fragments without spin. Its barriers differed from our DFT code's by a mean 0.004 eV (0.6% of their mean size), and by at most 0.03."], "outcome": "On the lowest proposed path DFT found no saddle, and its start relaxed straight to the products. The top is no stationary point: DFT relaxed it with its reacting coordinates held where PET-MAD's path was highest, and with springs on any other bond within the adsorbate that was about to part.", "top_above_the_reactants_eV": {"rev-vdW-DF2": 0.0, "r²SCAN+rVV10": 0.06, "optB88-vdW": 0.04, "RPBE": 0.13, "range": "0.13 eV, of values near zero (0.06 eV without RPBE)"}, "reaction_energy_eV": {"rev-vdW-DF2": -0.39, "r²SCAN+rVV10": -0.4, "optB88-vdW": -0.35, "RPBE": -0.29, "range": "0.11 eV, 31% of their mean size (0.05 eV without RPBE)", "signs": "agree"}, "rates": {"about": "By transition-state theory, at kT/h over the highest in free energy of the top and the two sides, with no tunnelling, diffusion or count of equivalent paths. Where two fragments meet, a constant is per site, and is to be multiplied by both coverages. The adsorbate's atoms vibrate harmonically on a rigid slab, with imaginary modes and those under 50 cm⁻¹ raised to that, which understates the entropy of what is loosely bound.", "°C": [200, 300, 400], "forward": {"rev-vdW-DF2_zero_point_change_to_the_top_eV": -0.03, "rev-vdW-DF2_prefactor_over_the_top_at_300_°C_per_s": "6.1e+12", "log10_rate_constant_per_s": {"rev-vdW-DF2": [13.0, 13.1, 13.0], "r²SCAN+rVV10": [12.5, 12.6, 12.6], "optB88-vdW": [12.7, 12.7, 12.7], "RPBE": [11.8, 12.0, 12.1], "range": [1.2, 1.1, 0.9], "range_without_RPBE": [0.5, 0.5, 0.4]}}, "backward": {"rev-vdW-DF2_zero_point_change_to_the_top_eV": -0.03, "rev-vdW-DF2_prefactor_over_the_top_at_300_°C_per_s": "6.9e+12", "log10_rate_constant_per_s": {"rev-vdW-DF2": [8.9, 9.7, 10.2], "r²SCAN+rVV10": [8.3, 9.1, 9.7], "optB88-vdW": [8.9, 9.6, 10.1], "RPBE": [8.6, 9.4, 9.9], "range": [0.6, 0.6, 0.5], "range_without_RPBE": [0.6, 0.6, 0.5]}}}, "in_rev-vdW-DF2": {"apart": {"AlHBr*": "Al to 3 Mo; Br to 3 Mo", "AlH*": "Al to 4 Mo; H to 1 Mo", "Br*": "Br to 3 Mo"}, "along_the_path": {"top": {"eV_against_the_top_on_the_structures_mesh": 0.0, "parting_Al1–Br2_Å": 3.15, "bonded": "Al to 3 Mo; Br to 3 Mo; H to 1 Mo"}, "after": {"eV_against_the_top_on_the_structures_mesh": -0.28, "parting_Al1–Br2_Å": 4.61, "bonded": "Al to 4 Mo; Br to 3 Mo; H to 1 Mo"}}, "at_the_top": {"bonds_to_the_slab_Å": {"Al1–Mo(s)": [2.58, 2.63, 2.97], "Br2–Mo(s)": [2.7, 2.72, 2.75], "H3–Mo(s)": [1.86]}, "own_bonds_Å": {"Al1–H3": 1.89}, "bader_charge_e": -0.42, "bader_charges_e": {"Al1": 0.71, "Br2": -0.55, "H3": -0.58}, "work_function_eV": {"clean": 4.84, "with_it": 4.52}, "d_band_centre_of_the_bonded_atoms_when_clean_eV": -0.21, "largest_move_of_a_slab_atom_Å": 0.11, "wavenumbers_cm-1": "130i 54 74 93 144 216 246 716 1389", "structure_Å": "Al1 0.00 0.00 2.13; Br2 3.14 0.27 2.16; H3 0.83 -1.62 1.62; Mo(s) -0.07 -1.46 0.00; Mo(s) -0.99 1.24 0.03; Mo(s) 1.72 1.25 0.06; Mo(s) 2.73 -1.44 0.05; Mo(s) 4.52 1.18 0.02"}}, "doubts": ["Some of these results are doubtful; see the notes after them."], "notes_on_the_results": {"doubts": ["AlHBr* is 0.15 eV higher in rev-vdW-DF2 in the lowest pose found with no bond past the usual limit."]}, "run_times": ["a search for a fragment's poses with the learned potential PET-MAD (67 atoms): 121 s on 16 vCPUs (AMD EPYC).", "a search for a step's saddles with the learned potential PET-MAD (67 atoms): 782 s on 16 vCPUs (AMD EPYC).", "rev-vdW-DF2 search for a saddle and its ends in our DFT code, with the learned potential PET-MAD choosing the steps, 2 runs (67 atoms): 959 to 1,019 s each on 16 vCPUs (AMD EPYC, Intel Xeon).", "rev-vdW-DF2 relaxation of a slab in our DFT code (64 atoms): 29 s on 16 vCPUs (AMD EPYC).", "rev-vdW-DF2 single point on a slab in our DFT code, with a search for lower electronic states, 3 runs (64 to 67 atoms): 19 to 245 s each on 16 vCPUs (AMD EPYC).", "r²SCAN+rVV10 single point on a slab in our DFT code, with a search for lower electronic states, 2 runs (64 to 67 atoms): 123 to 134 s each on 16 vCPUs (AMD EPYC).", "optB88-vdW single point on a slab in our DFT code, with a search for lower electronic states, 2 runs (64 to 67 atoms): 37 to 48 s each on 16 vCPUs (AMD EPYC).", "RPBE single point on a slab in our DFT code, with a search for lower electronic states, 2 runs (64 to 67 atoms): 32 to 106 s each on 16 vCPUs (AMD EPYC, Intel Xeon).", "searches for saddles and their ends with a learned potential, and not DFT (67 atoms): 12 s on one shared H100.", "rev-vdW-DF2 force constants of an adsorbate by finite differences in our DFT code (67 atoms): 309 s on 16 vCPUs (Intel Xeon)."]}